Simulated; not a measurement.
{"formula": "CsYbInTe3", "space_group": "Cmcm", "property": "Bader charges", "method": {"name": "r²SCAN+rVV10, with Bader's analysis of the density", "program": "our DFT code", "known_error": "In our tests on over 100 crystals, our DFT code's and VASP's mean charges of an element differed by 0.01 e in the median, and by about 0.3 e at most, in perchlorates, where our DFT code's match a calculation with all the electrons."}, "notes": ["Sites are numbered by element in the order of the structure's list, and are given only where an element's atoms differ by 0.05 e or more.", "A Bader charge is not an oxidation state: in a salt it's usually smaller, and in an alloy it also counts how the atoms share the space.", "Our own script averages the atoms' charges, and gives any maximum of the density on a bond between two like atoms of a non-metal or metalloid to those atoms.", "Electrons between the atoms, as in an electride, count as an atom's unless the density has a maximum there.", "The values leave out spin–orbit coupling.", "The remaining notes are on the crystal's structure and ground state.", "r²SCAN binds trivalent Yb too weakly, by about 0.6 eV for each Yb atom beyond its usual error, and divalent YbCl₂ by 0.4, in our tests against measurement."], "caution": "The crystal's structure or ground state is in some doubt; see the notes after the results.", "structure": {"cell": {"a": 4.6, "b": 16.79, "c": 11.892}, "sites": [["Cs", "4c", 0, 0.2518, 0.25], ["Yb", "4a", 0, 0, 0], ["In", "4c", 0, 0.5388, 0.25], ["Te", "4c", 0, 0.9357, 0.25], ["Te", "8f", 0, 0.3747, 0.5519]], "relaxed_in": "r²SCAN+rVV10", "starting_structure": "a calculated one from the Open Quantum Materials Database"}, "values": {"mean_charges_e": {"Cs": 0.78, "Yb": 1.5, "In": 0.7, "Te": -0.99}, "charges_of_unlike_sites_e": {"Te1": -0.94, "Te2": -1.02}, "mean_basin_volumes_Å3": {"Cs": 40.2, "Yb": 17.9, "In": 23.2, "Te": 49.4}}, "ground_state": {"method": "r²SCAN+rVV10", "program": "our DFT code", "energy_above_hull_meV_per_atom": 25, "magnetic_order": "ferromagnetic", "kind_of_order_is_decided_in_this_method": false}, "notes_on_the_results": {"notes": ["The remaining notes are on the crystal's structure and ground state.", "The magnetic order is undecided, since no order with opposed spins was tried. DFT often gives a metal weak moments that the real one lacks, so this one's may not be real.", "r²SCAN puts ytterbium's filled 4f states too high, which often closes a gap, and then makes its magnetic order unreliable. In that functional the crystal's electrons nearly fill whole bands, so the real one may well be a semiconductor.", "Spin–orbit coupling takes the ground state's density of states at the Fermi level from 0.56 to 2.17 per eV per atom. So large a change may come from a sharp peak, and is then unreliable.", "Its moment on Yb probably comes from its 4f states lying too high, since divalent Yb has none."]}, "run_times": {"this_property": ["Our DFT code, r²SCAN+rVV10 single point with Bader charges (12 atoms, 270 k-points, spin-polarised): 4.0 min on 16 vCPUs (Intel Xeon)."]}}